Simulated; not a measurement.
{"formula": "Ni3P2", "space_group": "C2/m", "property": "electric field gradients and quadrupole couplings", "method": {"name": "r²SCAN", "program": "our DFT code", "known_error": "In our tests on 74 crystals, 83 quadrupole couplings of various elements lay typically 10% from the measured ones, and within 25% four times in five, though small ones can be far off."}, "notes": ["The gradients are for atoms at rest. Vzz is the tensor's principal value of largest size. A coupling is the size of eQVzz/h, for the isotope's tabulated quadrupole moment Q (Stone, IAEA, INDC(NDS)-0833, 2021). A site's number counts its element's sites in the structure's order."], "caution": "Some of these results are doubtful; see the notes after them.", "values": {"sites": {"Ni1": {"Vzz_1e21_V_per_m2": -5.37, "asymmetry": 0.54, "Vzz_axis": "at 80° to its shortest bond (to P)", "isotope": "61Ni", "quadrupole_coupling_size_MHz": 21.0, "highest_NQR_line_MHz": 11.0}, "Ni2": {"Vzz_1e21_V_per_m2": -0.6, "asymmetry": 0.47, "Vzz_axis": "along b", "isotope": "61Ni", "quadrupole_coupling_size_MHz": 2.36, "highest_NQR_line_MHz": 1.22}, "P": {"Vzz_1e21_V_per_m2": 6.32, "asymmetry": 0.48}}}, "structure": {"cell": {"a": 7.399, "b": 3.484, "c": 4.537, "beta": 91.31}, "sites": [["Ni", "2a", 0, 0, 0], ["Ni", "4i", 0.2909, 0, 0.732], ["P", "4i", 0.4012, 0, 0.2724]], "relaxed_in": "r²SCAN", "starting_structure": "a calculated one from the Alexandria database"}, "ground_state": {"method": "r²SCAN", "program": "our DFT code", "energy_above_hull_meV_per_atom": 73, "magnetic_order": "none"}, "notes_on_the_results": {"notes": ["By Löwdin's projections, Ni1's d orbitals hold 8.89 electrons, and dxy + dx²−y² − (dxz + dyz)/2 − dz² is −0.26, with z along the axis of Vzz; Ni2's d orbitals hold 8.88 electrons, and dxy + dx²−y² − (dxz + dyz)/2 − dz² is −0.07, with z along the axis of Vzz. These counts move charge from anions to cations, so they compare only between sites with like neighbours, and to about 0.03 electron. A positive imbalance makes Vzz more positive, but uneven p orbitals, which aren't counted, often outweigh it.", "The gradient at Ni1 and Ni2 is less sure than the known error says. In our repeats of gradients over 0.3 × 10²¹ V/m² that passed our other checks, our DFT code's and VASP's sizes differed by over a quarter at 17 of 48 sites of Ni and 12 of 44 of Ir, against 4% of all others.", "At P, a coarser mesh of k-points may change the gradient by up to a quarter, or by 0.04 × 10²¹ V/m² where it is small."]}, "run_times": {"this_property": ["Our DFT code, r²SCAN single point with electric field gradients, 2 runs (5 atoms): 14 s (3,024 k-points) and 26 s (6,534 k-points) on 16 vCPUs (AMD EPYC).", "Our DFT code, r²SCAN single point (5 atoms, 1,620 k-points): 35 s on 4 vCPUs (AMD EPYC).", "Together these used 13 vCPU-minutes."]}}